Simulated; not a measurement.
{"material": "amorphous Zr₀.₇Er₀.₃O₁.₈₅ on Si", "family": "amorphous insulators on silicon, germanium and other cubic channels", "design": {"channel": "Si", "host": "Zr", "guest": "Er", "share": 0.3, "nitrogen": 0}, "what": "one cell of amorphous Zr₀.₇Er₀.₃O₁.₈₅", "formula": "Er10Zr24O63", "method": "Quenched from the melt with the learned potential PET-MAD, which also gave the vibrations, and relaxed with its cell in r²SCAN (our DFT code). The gap with vibrations is from one snapshot, so its difference from the gap at rest is noisy. A gap is at Γ. It passes over one filled level for every 20 anions, and up to as many empty ones that are spread over fewer than ten atoms. The optical permittivity is from r²SCAN in VASP.", "check_against_measurements": {"summary": "This method failed its check, against internal photoemission from one group on 12 channels and photoemission from seven groups on silicon. Between channels, a change in the insulator's conduction edge over the channel's valence edge was 0.68 eV off (root mean square), where 0.5 was allowed and predicting no change gives 0.70. A change of insulator was 0.69 eV off for electrons, against 0.64, and 0.87 for holes, against 0.92. Without silica, both were about twice as far off as predicting no change. Against internal photoemission, the conduction edges of insulators other than silica lay 0.5 eV too low on silicon, on average, and 0.5 eV too high on germanium. Barriers for holes were 0.7 eV too high on average, and Al₂O₃'s and HfO₂'s on silicon 0.9 to 2.3 eV too high. Nine of the alloy channels weren't compared, SiGe among them. The channel's gap, which the barrier for electrons subtracts, is unchecked, as are the density, the permittivity and the bonds.", "properties": {}}, "known_limit": "Where our DFT code holds a lanthanide's 4f shell in the core, it uses pslibrary's PAW files with an added f projector. That projector was set by agreement with VASP, so a repeat in VASP isn't wholly independent.", "caveats": ["The learned potential treated Er as Y. DFT has Er with its 4f shell in the core, so the edges leave out any 4f levels.", "By our own rule, a cell is partly crystallised if its cations' strongest Bragg peak is over half a perfect crystal's. Glassy ones have 0.15 to 0.4 of it, and some lie between.", "The hybrid's gaps of these glasses can miss those of real films by about 2 eV either way. Silica's is 9.9 eV against a measured 8.9 (Afanas'ev and Stesmans, 2000)."], "quench_ps": 13.8, "partly_crystallised": false, "density_g_cm3": 6.497, "optical_permittivity_zz": 4.471, "gap_ev": {"r2scan": 4.175, "hse06": 5.229, "dielectric_dependent_pbe0": 5.747, "dielectric_dependent_pbe0_with_vibrations": 5.392}, "cations": {"Er": {"anions_around": 6.8, "median_bond_angstrom": 2.284}, "Zr": {"anions_around": 6.458, "median_bond_angstrom": 2.13}}, "largest_force_left_ev_angstrom": 0.04, "structure_from_learned_potential": {"lattice_angstrom": [[10.846, 0.0, 0.0], [0.0, 10.846, 0.0], [0.0, 0.0, 10.846]], "sites_fractional": [["O", 0.629, 0.8753, 0.0647], ["O", 0.1076, 0.3331, 0.4319], ["O", 0.3006, 0.8676, 0.5932], ["O", 0.3589, 0.4108, 0.2102], ["Er", 0.3742, 0.5218, 0.044], ["O", 0.452, 0.3128, 0.6986], ["O", 0.5304, 0.1533, 0.1855], ["Er", 0.2261, 0.7437, 0.2502], ["Zr", 0.4877, 0.5714, 0.4508], ["O", 0.4066, 0.6091, 0.6202], ["O", 0.4197, 0.7111, 0.1126], ["Er", 0.4041, 0.8236, 0.9396], ["O", 0.909, 0.5367, 0.0345], ["O", 0.2348, 0.188, 0.7794], ["O", 0.8773, 0.6611, 0.5681], ["Er", 0.335, 0.0626, 0.162], ["O", 0.0842, 0.6535, 0.8178], ["O", 0.1731, 0.5502, 0.0902], ["Zr", 0.6044, 0.9531, 0.7144], ["Zr", 0.7295, 0.7678, 0.498], ["O", 0.1005, 0.7247, 0.5823], ["O", 0.2846, 0.1956, 0.0172], ["Zr", 0.724, 0.4827, 0.9804], ["O", 0.6489, 0.6025, 0.5461], ["Zr", 0.8723, 0.3285, 0.4579], ["Zr", 0.0573, 0.5643, 0.4927], ["Zr", 0.8907, 0.023, 0.5651], ["O", 0.8975, 0.8186, 0.0869], ["Er", 0.5665, 0.3642, 0.2366], ["O", 0.9163, 0.1873, 0.9553], ["O", 0.9405, 0.2038, 0.3253], ["O", 0.7645, 0.0713, 0.1696], ["O", 0.0629, 0.3215, 0.1084], ["Er", 0.135, 0.3172, 0.6434], ["Zr", 0.2118, 0.0046, 0.709], ["Zr", 0.2514, 0.6953, 0.6926], ["Zr", 0.6255, 0.0639, 0.0276], ["O", 0.5827, 0.8109, 0.8308], ["Zr", 0.7822, 0.5189, 0.6808], ["O", 0.6046, 0.212, 0.9052], ["O", 0.7642, 0.3494, 0.1242], ["Zr", 0.9616, 0.7689, 0.7142], ["Zr", 0.4511, 0.4889, 0.7609], ["Zr", 0.0615, 0.5192, 0.944], ["Zr", 0.4069, 0.9066, 0.4468], ["O", 0.7563, 0.7555, 0.3117], ["O", 0.8, 0.8711, 0.6456], ["O", 0.0102, 0.989, 0.4249], ["O", 0.2689, 0.9496, 0.3268], ["O", 0.7098, 0.102, 0.641], ["O", 0.1906, 0.5092, 0.6199], ["O", 0.4465, 0.0262, 0.9837], ["O", 0.3979, 0.7249, 0.3762], ["O", 0.111, 0.0345, 0.8835], ["O", 0.731, 0.3557, 0.5981], ["Zr", 0.8957, 0.2212, 0.1392], ["Er", 0.9063, 0.9242, 0.2644], ["O", 0.5598, 0.4499, 0.0538], ["O", 0.9526, 0.4408, 0.6014], ["Zr", 0.0575, 0.9108, 0.0076], ["O", 0.9464, 0.1984, 0.596], ["O", 0.9317, 0.8644, 0.8702], ["O", 0.1784, 0.5564, 0.3468], ["O", 0.8168, 0.6654, 0.8097], ["O", 0.6957, 0.2463, 0.3786], ["O", 0.7705, 0.9677, 0.4205], ["O", 0.0335, 0.9491, 0.6664], ["O", 0.2465, 0.8471, 0.8137], ["O", 0.4828, 0.3925, 0.4356], ["O", 0.7234, 0.0003, 0.8759], ["O", 0.2269, 0.8693, 0.0786], ["O", 0.0889, 0.3663, 0.845], ["O", 0.3673, 0.3877, 0.8957], ["O", 0.6221, 0.5151, 0.8073], ["O", 0.0275, 0.7518, 0.285], ["O", 0.4953, 0.0808, 0.4494], ["Er", 0.8861, 0.6305, 0.2116], ["Zr", 0.1226, 0.1357, 0.3948], ["O", 0.7067, 0.6564, 0.0644], ["O", 0.4458, 0.049, 0.7345], ["O", 0.2331, 0.2023, 0.2666], ["Zr", 0.6369, 0.0689, 0.3259], ["O", 0.5382, 0.9067, 0.2879], ["Zr", 0.116, 0.2107, 0.9455], ["Zr", 0.7619, 0.8048, 0.9372], ["Zr", 0.1848, 0.3914, 0.2495], ["Er", 0.5628, 0.2443, 0.5519], ["O", 0.5852, 0.5716, 0.2873], ["O", 0.2066, 0.1257, 0.5553], ["O", 0.9108, 0.4875, 0.3633], ["O", 0.825, 0.4073, 0.8336], ["Er", 0.7864, 0.2128, 0.7995], ["O", 0.5699, 0.8515, 0.554], ["O", 0.3543, 0.6289, 0.8572], ["Zr", 0.4106, 0.2032, 0.8636], ["Zr", 0.5828, 0.7419, 0.1993], ["O", 0.0274, 0.0432, 0.1341]]}, "structure_after_r2scan": {"lattice_angstrom": [[10.567, -0.019, 0.076], [-0.019, 10.863, 0.171], [0.076, 0.171, 10.846]], "sites_fractional": [["O", 0.642, 0.8785, 0.0728], ["O", 0.1107, 0.3307, 0.4338], ["O", 0.2999, 0.8682, 0.6016], ["O", 0.3647, 0.4122, 0.2051], ["Er", 0.3829, 0.5228, 0.0384], ["O", 0.4528, 0.3097, 0.6988], ["O", 0.5344, 0.1625, 0.1831], ["Er", 0.2283, 0.7229, 0.2383], ["Zr", 0.47, 0.5664, 0.4426], ["O", 0.4065, 0.6161, 0.6164], ["O", 0.4205, 0.7088, 0.1048], ["Er", 0.3958, 0.8298, 0.9414], ["O", 0.9137, 0.5419, 0.0324], ["O", 0.233, 0.1924, 0.7798], ["O", 0.8716, 0.6612, 0.569], ["Er", 0.3416, 0.0635, 0.1655], ["O", 0.0821, 0.6451, 0.8164], ["O", 0.179, 0.5615, 0.1013], ["Zr", 0.6005, 0.951, 0.7152], ["Zr", 0.7233, 0.7667, 0.4982], ["O", 0.0993, 0.7246, 0.5819], ["O", 0.2825, 0.1842, 0.0154], ["Zr", 0.7284, 0.4883, 0.9732], ["O", 0.6397, 0.5987, 0.5355], ["Zr", 0.8802, 0.3294, 0.4555], ["Zr", 0.0632, 0.5709, 0.4864], ["Zr", 0.8876, 0.0221, 0.5649], ["O", 0.9132, 0.812, 0.0959], ["Er", 0.5702, 0.3667, 0.2355], ["O", 0.9063, 0.1929, 0.9588], ["O", 0.9485, 0.2047, 0.3255], ["O", 0.771, 0.0709, 0.1741], ["O", 0.0682, 0.3302, 0.1008], ["Er", 0.1331, 0.3196, 0.6421], ["Zr", 0.2113, 0.0085, 0.7136], ["Zr", 0.2495, 0.6968, 0.6967], ["Zr", 0.6357, 0.0662, 0.0265], ["O", 0.5807, 0.811, 0.8399], ["Zr", 0.7765, 0.5162, 0.676], ["O", 0.6082, 0.2125, 0.8997], ["O", 0.7695, 0.3578, 0.1304], ["Zr", 0.9579, 0.7647, 0.715], ["Zr", 0.4419, 0.4855, 0.7543], ["Zr", 0.0716, 0.5132, 0.9498], ["Zr", 0.4009, 0.9102, 0.4468], ["O", 0.7531, 0.757, 0.3101], ["O", 0.7929, 0.8682, 0.647], ["O", 0.0091, 0.9872, 0.4231], ["O", 0.2607, 0.9734, 0.3382], ["O", 0.7032, 0.1014, 0.64], ["O", 0.1952, 0.5083, 0.6209], ["O", 0.4541, 0.0229, 0.9913], ["O", 0.401, 0.7344, 0.3625], ["O", 0.0954, 0.0395, 0.8755], ["O", 0.7305, 0.3525, 0.5977], ["Zr", 0.8975, 0.226, 0.1426], ["Er", 0.9108, 0.9205, 0.2644], ["O", 0.5643, 0.446, 0.05], ["O", 0.9553, 0.4422, 0.5942], ["Zr", 0.064, 0.9076, 0.0037], ["O", 0.9435, 0.1972, 0.6032], ["O", 0.9331, 0.8535, 0.8729], ["O", 0.21, 0.552, 0.3587], ["O", 0.8079, 0.6585, 0.8122], ["O", 0.698, 0.2479, 0.3783], ["O", 0.768, 0.9641, 0.4187], ["O", 0.0295, 0.945, 0.6645], ["O", 0.2297, 0.8467, 0.8267], ["O", 0.4782, 0.3878, 0.4329], ["O", 0.726, 0.0005, 0.8719], ["O", 0.2344, 0.8733, 0.0866], ["O", 0.0841, 0.3668, 0.8414], ["O", 0.3595, 0.3878, 0.8979], ["O", 0.6143, 0.5131, 0.8025], ["O", 0.0315, 0.7329, 0.3031], ["O", 0.4948, 0.0806, 0.4559], ["Er", 0.8829, 0.6311, 0.2095], ["Zr", 0.1334, 0.1281, 0.3951], ["O", 0.7057, 0.6565, 0.0682], ["O", 0.4323, 0.0386, 0.7468], ["O", 0.2386, 0.2081, 0.2619], ["Zr", 0.6368, 0.0737, 0.3258], ["O", 0.5251, 0.9221, 0.279], ["Zr", 0.1116, 0.2099, 0.9426], ["Zr", 0.7592, 0.8011, 0.9393], ["Zr", 0.1879, 0.3911, 0.2524], ["Er", 0.5619, 0.2449, 0.5494], ["O", 0.5796, 0.5712, 0.2842], ["O", 0.2088, 0.1279, 0.5597], ["O", 0.9223, 0.4875, 0.3551], ["O", 0.8228, 0.4053, 0.8288], ["Er", 0.7898, 0.2142, 0.7911], ["O", 0.5635, 0.8522, 0.5571], ["O", 0.3514, 0.6295, 0.8565], ["Zr", 0.4107, 0.2015, 0.8659], ["Zr", 0.5769, 0.7484, 0.2036], ["O", 0.0313, 0.0409, 0.1286]]}, "run_times": ["r²SCAN and HSE06 on the channel's crystal in our DFT code (8 atoms): 26 s on 16 vCPUs (Intel Xeon).", "melt, quench and vibrations of the glass with PET-MAD, 6 runs (97 atoms): 1,962 to 2,021 s each on 4 vCPUs (AMD EPYC).", "r²SCAN relaxation of the glass in our DFT code, 6 runs (97 atoms): 93 to 653 s each on 16 vCPUs (AMD EPYC, Intel Xeon).", "levels of the glass in our DFT code, once with HSE06 and twice with dielectric-dependent PBE0, 6 runs (97 atoms): 244 to 417 s each on 16 vCPUs (AMD EPYC, Intel Xeon).", "melt and quench of the insulator on the channel with PET-MAD, 10 runs (218 atoms): 455 to 1,350 s each on 16 vCPUs (AMD EPYC, Intel Xeon).", "r²SCAN relaxation of the stack in our DFT code, 10 runs (218 atoms): 136 to 282 s each on 16 vCPUs (AMD EPYC, Intel Xeon)."]}